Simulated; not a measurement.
{"formula": "FeH2P2O7", "space_group": "C2/c", "property": "altermagnetism and spin splitting", "method": {"name": "r²SCAN+U (U = 2.5 eV on Fe)", "program": "dft", "known_error": "Its classing of a given order agreed with a second analysis for all 137 antiferromagnets in our tests, so it is as sure as the calculated order and structure."}, "notes": ["The remaining notes are on the crystal's structure and ground state.", "In our tests on oxides, the gap in r²SCAN with a U missed measured ones by 0.5 eV on average, and was about as often too wide as too narrow.", "r²SCAN+U can choose the wrong magnetic order, or give one to a crystal that really has none."], "caution": "Some of these results are doubtful; see the notes after them.", "values": {"is_altermagnet": false, "largest_spin_moment_within_a_sphere_μB": 3.43, "best_other_order_less_best_altermagnet_meV_per_magnetic_atom": -0.3}, "structure": {"cell": {"a": 7.083, "b": 7.772, "c": 9.314, "beta": 101.14}, "sites": [["Fe", "4a", 0, 0, 0], ["H", "8f", 0.1978, 0.2974, 0.1388], ["P", "8f", 0.1697, 0.3739, 0.6865], ["O", "4e", 0, 0.5341, 0.25], ["O", "8f", 0.0955, 0.216, 0.6046], ["O", "8f", 0.177, 0.1758, 0.1725], ["O", "8f", 0.2486, 0.0138, 0.8945]], "relaxed_in": "r²SCAN+U (U = 2.5 eV on Fe)", "starting_structure": "a guess, made by putting other elements into another crystal's structure, and relaxing or resizing it with learned potentials"}, "ground_state": {"method": "r²SCAN+U", "program": "dft", "energy_above_hull_meV_per_atom": 0, "magnetic_order": "antiferromagnetic"}, "notes_on_the_results": {"notes": ["In the calculated order, spins are parallel out to 4.66 Å, and opposed in all of the Fe–Fe pairs at 5.26 Å and in all at 6.55 Å. The real crystal's pattern can be another.", "It isn't an altermagnet, since a translation takes one spin's atoms to the other's, which makes the two spins' bands the same at every k-point. Of the orders that were searched, the best altermagnet lies within 0.5 meV per Fe of it, which is too close to rank. That compares the best order of each sort on the structure and k-points of the search's rougher runs, and so leaves out what each gains by relaxing."]}}